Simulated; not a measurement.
{"formula": "AsPO4", "space_group": "Pnma", "property": "core-level shift in X-ray photoemission", "of": {"line": "P 2p", "reference": "CoP, in space group 62"}, "method": {"name": "r²SCAN without spin–orbit coupling, with a core electron taken out of one atom in a supercell of 48 atoms, and the valence electrons relaxed (ΔSCF). Our own script subtracts the reference crystal's result", "program": "VASP 6.6.1, with our DFT code and pydefect 0.10.1 for a charged supercell's images", "known_error": "In our tests on 16 lines of oxides with a gap, 11 shifts were 0.4 to 1.5 eV above the measured ones, by 1.1 on average, and the others, which were Ti's and those of the narrow-gap Bi₂O₂Se, were up to 0.8 below them."}, "notes": ["The hole leaves the supercell charged. The screening part includes a correction of +0.76 eV for its periodic images, with the electrons' permittivity of 3.1 to 3.5 that our DFT code gives in r²SCAN.", "Where P is bonded to oxygen or fluorine, as here, its line is less sure than usual. In our tests on oxides, a second code's shifts differed from VASP's by 0.3 to 0.5 eV.", "Counted from the valence band's top, as the known error's measurements of such crystals are too, a shift tells as much of that top as of the atom's charge. Counted from the Fermi level, as most spectra are, the line would lie higher by up to that top's real distance from the conduction band. The top is r²SCAN's, whose error differs between kinds of state, so a small shift between two crystals with unlike tops may be the functional's.", "A positive shift is a higher binding energy than the reference's. The initial-state part is from the level's depth in the ground state, and the screening part is positive where the hole is screened less well than in the reference. Satellites, vibrations and surfaces are left out.", "The level's depth is from the crystal's own cell, and the screening part from two runs of the supercell with the same settings, with the hole and without. There the hole's atom is a species of its own, and the others may have softer PAW files.", "The reference was calculated at its measured structure.", "The remaining notes are on the crystal's structure and ground state.", "The gap in r²SCAN+rVV10 is typically 20 to 30% too narrow, by our tests."], "values": {"binding_energy_from_the_valence_band_top_eV": 131.15, "binding_energy_shift_eV": 1.65, "initial_state_part_eV": -0.93, "screening_part_eV": 2.58, "counted_from": "the valence band's top", "reference_counted_from": "the Fermi level"}, "structure": {"cell": {"a": 8.301, "b": 5.04, "c": 7.108}, "sites": [["As", "4c", 0.2494, 0.25, 0.1998], ["P", "4c", 0.0782, 0.25, 0.819], ["O", "4c", 0.2333, 0.25, 0.9457], ["O", "4c", 0.4208, 0.25, 0.5827], ["O", "8d", 0.0971, 0.0043, 0.6863]], "relaxed_in": "r²SCAN+rVV10", "starting_structure": "a measured one from the Crystallography Open Database"}, "ground_state": {"method": "r²SCAN+rVV10", "program": "our DFT code", "energy_above_hull_meV_per_atom": 0, "magnetic_order": "none"}, "notes_on_the_results": {"notes": ["The remaining notes are on the crystal's structure and ground state.", "An estimate puts this formula's other structure higher. It rests on a stored DFT result in VASP's r²SCAN+D4, shifted by a fit to the scale of our DFT code's r²SCAN+rVV10. Only the shift depends on a structure that a learned potential relaxed."]}, "run_times": {"this_property": ["Our DFT code, r²SCAN DFPT permittivity and Born charges with their ground state (24 atoms, 36 k-points, further k-points of its own for the field's response): 15 s on 16 vCPUs (AMD EPYC).", "pydefect, image-charge correction: 2 s on 4 vCPUs (Intel Xeon).", "Its runs, timed or not, include those on its reference."]}}